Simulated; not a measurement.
{"formula": "TaNi2Ru", "space_group": "I4/mmm", "property": "relaxed structure and formation energy", "method": {"name": "r²SCAN", "program": "dft", "known_error": "On magnetic metals in our tests, it missed measured formation enthalpies by 0.08 eV per atom and volumes by 2% on average. Its competing phases and elements may have used any of our builds. Put on one zero, their energies agreed within 0.13 meV per atom in nine of ten, but about one magnetic run in fifty ended in another state."}, "notes": ["A learned potential took the relaxation's first steps, and DFT finished it. No distortion of lower symmetry was looked for, except any that an order of spins or orbitals brings, so the crystal may be unstable against one.", "The values with spin–orbit coupling rest on a further run, with no atom moved and the spins started along c. All the others leave it out.", "The hull is built from a list of measured and predicted phases of these elements, in the same method. Most of those were relaxed by a learned potential and then loosely by DFT, which in a few left the potential's cell as it was.", "In our tests the cohesive energies of 22 transition metals missed by 0.4 eV per atom on average, and a compound carries its elements' errors in proportion.", "The states at the Fermi level are averaged over about 0.1 eV.", "The formation energy is relative to bcc Ta, ferromagnetic fcc Ni and hcp Ru.", "r²SCAN can give a metal moments that are too large, or that the real one lacks, and can choose the wrong order."], "structure": {"cell": {"a": 3.661, "c": 7.736}, "sites": [["Ta", "2a", 0, 0, 0], ["Ni", "4d", 0, 0.5, 0.25], ["Ru", "2b", 0, 0, 0.5]], "relaxed_in": "r²SCAN", "before_relaxation": {"source": "a calculated one from the Alexandria database", "space_group": "I4/mmm", "cell": {"a": 3.729, "c": 7.648}, "sites": [["Ta", "2a", 0, 0, 0], ["Ni", "4d", 0, 0.5, 0.25], ["Ru", "2b", 0, 0, 0.5]]}}, "values": {"formation_energy_eV_per_atom": -0.271, "energy_above_hull_meV_per_atom": 50, "cohesive_energy_eV_per_atom": 6.16, "band_gap_eV": 0.0, "states_at_fermi_level_per_eV_per_atom": 0.41, "unenhanced_sommerfeld_coefficient_mJ_per_K2_per_mol_of_atoms": 0.98, "density_g_per_cm3": 12.8, "volume_Å3_per_atom": 12.96, "magnetic_order": "ferromagnetic", "kind_of_order_is_decided_in_this_method": true, "net_moment_μB_per_formula_unit": 1.15, "formation_energy_with_spin_orbit_eV_per_atom": -0.275, "band_gap_with_spin_orbit_eV": 0.0, "states_at_fermi_level_with_spin_orbit_per_eV_per_atom": 0.43, "dimensions_of_bonding": 3, "is_polar": false, "nearest_neighbours_Å": {"Ni–Ni": 2.59, "Ta–Ru": 2.59}, "neighbours": {"Ta": "4 Ru at 2.59 Å and 8 Ni at 2.66 Å [cuboctahedron]", "Ni": "4 Ni at 2.59 Å, 4 Ta at 2.66 Å and 4 Ru at 2.66 Å [cuboctahedron]", "Ru": "4 Ta at 2.59 Å and 8 Ni at 2.66 Å [cuboctahedron]"}, "shortest_distances_of_other_pairs_Å": {"Ta–Ta": 3.66, "Ru–Ru": 3.66}, "lowest_mixture_of_other_formulas": [{"formula": "TaNi3", "space_group": "I4/mmm", "share_of_atoms": 0.667, "formation_energy_eV_per_atom": -0.341, "structure_is_from": "the Materials Project"}, {"formula": "Ta3Ru5", "space_group": "Pbam", "share_of_atoms": 0.222, "formation_energy_eV_per_atom": -0.401, "structure_is_by_analogy": true}, {"formula": "Ru", "share_of_atoms": 0.111}], "energy_above_that_mixture_meV_per_atom": 45}, "notes_on_the_results": {"notes": ["The crystal lies 50 meV per atom above another structure of this formula, one from Alexandria in space group P4/mmm. That structure has a formation energy of −0.321 eV per atom and 12.9 Å³ per atom, and is listed with 4 atoms in its primitive cell. On its own mesh of k-points, that structure's gap is zero in r²SCAN."]}, "run_times": {"relaxation_and_ground_state": ["The learned potential PET-OMat, first guess at the structure, which DFT may not use (4 atoms): 6 s on 4 vCPUs (AMD EPYC).", "r²SCAN single point, 10 runs: from 7 s (4 atoms, 600 k-points, light settings) to 76 s (8 atoms, 300 k-points, spin-polarised, light settings) on 4 vCPUs (Intel Xeon), summing to 3.6 min.", "r²SCAN single point, 2 runs (spin-polarised): 14 s (16 atoms, 216 k-points, light settings) and 37 s (8 atoms, 1,944 k-points) on 16 vCPUs (Intel Xeon).", "r²SCAN relaxation, 2 runs (4 atoms, 800 k-points, 5 steps): 14 s and 24 s (spin-polarised) on 4 vCPUs (Intel Xeon).", "r²SCAN relaxation, 4 runs: from 6 s (4 atoms, 3,888 k-points, 7 steps) to 32 s (8 atoms, 384 k-points, spin-polarised, 5 steps) on 16 vCPUs, summing to 64 s.", "r²SCAN single point, 2 runs (8 atoms, 300 k-points, spin-polarised, light settings): 99 s to 1.7 min each on 4 vCPUs (Intel Xeon).", "r²SCAN relaxation (8 atoms, 384 k-points, spin-polarised, 6 steps): 2.1 min on 16 vCPUs (Intel Xeon).", "r²SCAN single point with band energies (4 atoms, 3,888 k-points, bands at 336 k-points, spin-polarised): 7 s on 16 vCPUs (AMD EPYC).", "r²SCAN single point with density of states (4 atoms, 3,456 k-points, spin-polarised): 12 s on 16 vCPUs (Intel Xeon).", "r²SCAN+SOC single point with density of states (4 atoms, 3,456 k-points): 37 s on 16 vCPUs (Intel Xeon).", "Together these used 1.8 vCPU-hours."]}}